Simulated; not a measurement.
{"film": "amorphous InGaZnO₄ (cooled at 3 K/ps)", "defect": "one H in an oxygen vacancy", "method": "Plane-wave PAW DFT in VASP 6.6.1, with the potentials In_d, Ga_d_GW, Zn, O and H, at 450 eV, in a periodic amorphous cell of about 72 metal atoms, made self-consistent at the one k-point (¼, ¼, ¼). Each run begins with a rough one in PBEsol, which in a charged cell gives a BRMIX warning, as it starts from neutral atoms. Every run is a single point at a structure that r²SCAN relaxed in our DFT code, in a cell that a learned potential had quenched. A defect's structure is a minimum from a search about one site. It needn't be the lowest there, nor its charge the stable one. The cell has one defect for about 100 O, and a uniform background cancels any charge. Its O are matched to the perfect film's by the least movement, which also names any vacant site, and a distance from the defect is from the nearest of that site and its H. r²SCAN and LAK are meta-GGAs, and HSE06 is a screened hybrid. A quadrupole coupling, as NMR sees it, is C_Q = eQV_zz/h, where V_zz is the largest principal value in size of the electric field gradient at the nucleus, with the atoms at rest and no spin. η is that tensor's asymmetry, from 0 to 1, and near 1 the sign of C_Q means little. Q is 2.85783 for ²H, −25.58 for ¹⁷O, 772 for ¹¹⁵In, 107 for ⁷¹Ga and 122 for ⁶⁷Zn, in mb (Pyykkö, Mol. Phys. 116, 1328, 2018), the last good to 8%. The cores are frozen, so their polarisation is left out. The atoms described are any H, any hydroxyl's O, the nearest metal to any H on metal and, where electrons are trapped, the nearby metal or pair of metals whose spheres gain most s electrons in r²SCAN. Beside an H, those must also match the metals that hold the electrons in our DFT code. If that leaves no O or no metal, the most changed one is added, which is that within 4 Å whose 1s level the defect moves most, up or down. In, Ga and Zn count as bonded to O within 2.65, 2.35 and 2.5 Å, and to H within 2.45, 2.2 and 2.25, and H to O within 1.3.", "film's_making": "The film is modelled by 8 cubic, periodic and stoichiometric cells of 168 atoms, with no surface and no hydrogen of their own. A learned potential cooled each from a melt, at 3 K/ps from 1,900 to 700 K, at no pressure. r²SCAN relaxed the cells to zero pressure, though a cube keeps a shear stress of about 1 GPa, and aged them: it put a vacancy (neutral, and +2) or a proton at each O, or a hydride beside each metal atom, relaxed, undid that and relaxed again, and kept any form that was over 0.04 eV lower with no O–O or metal–metal bond. A wider search can still find lower ones. A sputtered or ALD film isn't made so, and its structure may differ.", "known_errors": "Against PySCF's r²SCAN with all electrons in 11 small molecules, the gradients at In, Ga and Zn were on average 10 to 12% too small with the usual potentials, and 2 to 4% with semicore ones, which free the next s and p shells. With either they were about 4% too small at O, and 3% too large at H. In four cells of amorphous InGaZnO₄, semicore potentials raised In's by 10%, Ga's by 9% and Zn's by 4%. No value here is corrected for that. In five defects' cells with the usual potentials, a cutoff of 600 eV or four k-points moved an element's in r²SCAN by under 1% on average. No larger cell was tried, and no second code has repeated a film.", "lab_check": "Against seven measured couplings of Zn, Ga and O in crystalline oxides and hydroxides, r²SCAN's median miss was 20%, which misses our bar of 15%, LAK's 20% and HSE06's 18%. r²SCAN's were 20 to 26% too small at three Ga, 43% at the one Zn, and up to 17% too large at three O. With semicore potentials, which we tried afterwards, its median miss was 18%. We found none at In or H, or in a film.", "series": "Quadrupole couplings: single H atoms in oxygen vacancies in amorphous InGaZnO₄ (cooled at 3 K/ps)", "cell": {"name": "cell 5, site 127", "atoms_with_no_defect": "In24 Ga24 Zn24 O96", "side_Å": 12.88, "film's_density_g/cm³": 5.88}, "charge": "+1", "hydrogen_is": "H on metal", "metals_about_the_vacant_site_in_the_perfect_film": "In2Zn", "atoms_within_4_Å_of_the_defect_or_described_below,_by_their_numbers_in_this_cell,_xyz_in_Å": "the vacant site: 0.16 0.06 0.02; H 167: 0.00 0.00 0.00; Zn 52: -1.51 0.82 0.24; In 17: 0.51 -1.18 1.62; In 8: 1.06 -0.81 -1.62; O 133: 1.13 -2.41 -0.08; O 103: -1.49 0.95 2.14; O 123: -1.10 -1.77 -1.98; O 163: 0.53 0.91 -2.73; O 128: 1.11 0.58 2.75; O 89: -1.69 2.24 -1.21; O 114: 0.01 2.98 0.99; O 122: -1.30 -2.09 1.88; O 156: 2.73 1.93 0.61; O 76: 3.11 -0.31 -1.30; Ga 28: -0.05 2.08 2.66; Zn 50: -2.83 -1.11 -1.45; O 110: -3.42 0.39 -0.09; Zn 70: -1.11 1.76 -3.19; Ga 24: 3.66 1.43 -0.88; Ga 35: 1.81 3.45 0.89; Ga 44: -1.43 3.65 -0.02; In 13: -0.18 -3.70 -1.29", "nuclei": [{"nucleus": "²H of atom 167", "is": "an H on metal", "neighbours_(and_how_many_O_each_metal_has)": "Zn at 1.74 Å (3 O), In at 2.07 Å (4 O), In at 2.09 Å (5 O); nearest O at 2.66 and 2.77 Å", "C_Q_MHz": {"r²SCAN": -0.037, "LAK": -0.039, "HSE06": -0.039}, "η": {"r²SCAN": 0.93, "LAK": 0.91, "HSE06": 0.96}}, {"nucleus": "¹⁷O of atom 133", "is": "the most changed O within 4 Å", "neighbours_(and_how_many_O_each_metal_has)": "In at 2.19 Å (4 O), In at 2.20 Å (5 O), In at 2.22 Å (5 O), In at 2.30 Å (6 O)", "from_the_defect_Å": 2.65, "in_the_perfect_film": "In at 2.15 Å (5 O), In at 2.18 Å (6 O), In at 2.21 Å (5 O), In at 2.35 Å (6 O)", "moved_from_there_Å": 0.17, "in_the_perfect_film_in_r²SCAN": {"C_Q_MHz": 2.99, "η": 0.35}, "C_Q_MHz": {"r²SCAN": 3.25, "LAK": 3.04, "HSE06": 3.42}, "η": {"r²SCAN": 0.38, "LAK": 0.38, "HSE06": 0.37}}, {"nucleus": "⁶⁷Zn of atom 52", "is": "the nearest metal to an H on metal", "neighbours": "O at 1.90, 1.98 and 2.04 Å; H at 1.74 Å; nearest metal Ga at 2.85 Å", "from_the_defect_Å": 1.74, "in_the_perfect_film": "O at 1.87, 1.95, 1.96 and 2.12 Å; nearest metal Ga at 2.85 Å", "moved_from_there_Å": 0.06, "in_the_perfect_film_in_r²SCAN": {"C_Q_MHz": 28.8, "η": 0.75}, "C_Q_MHz": {"r²SCAN": 24.4, "LAK": 24.9, "HSE06": 24.8}, "η": {"r²SCAN": 0.62, "LAK": 0.61, "HSE06": 0.65}}], "other_atoms_within_4_Å": {"columns": "the atom (and its neighbours), its distance from the defect in Å, C_Q in MHz in the perfect film in r²SCAN, the same here in r²SCAN, LAK and HSE06, and η here in r²SCAN", "rows": ["In 17 (4 O and 1 H, was 5 O) 2.05 -224 -171 -168 -180 0.26", "In 8 (5 O and 1 H, was 6 O) 2.06 -288 71 70 74 0.90", "O 103 (InGaZn) 2.77 4.60 4.45 4.20 4.59 0.72", "O 123 (In2GaZn) 2.87 3.11 2.80 2.66 2.92 0.19", "O 163 (InGaZn) 2.90 5.48 5.69 5.22 5.93 0.33", "O 128 (In3Ga) 2.94 -2.04 -2.19 -2.12 -2.21 0.88", "O 89 (GaZn3) 3.05 -3.46 -2.46 -2.23 -2.63 0.82", "O 114 (Ga3) 3.08 5.45 4.87 4.53 5.09 0.35", "O 122 (InGa2) 3.10 5.24 5.49 5.12 5.71 0.61", "O 156 (InGa2) 3.23 5.45 4.98 4.64 5.18 0.58", "O 76 (In2Ga) 3.25 5.68 5.62 5.18 5.89 0.31", "Ga 28 (5 O, was 4 O) 3.33 -9.9 -12.3 -12.5 -12.9 0.47", "Zn 50 (4 O) 3.36 -24.4 -26.0 -26.4 -27.1 0.49", "O 110 (InZn4) 3.44 -2.10 -2.33 -2.27 -2.38 0.69", "Zn 70 (4 O) 3.80 -19.5 -21.0 -21.2 -21.8 0.87", "Ga 24 (4 O) 3.87 -10.0 -9.7 -9.7 -10.2 0.87", "Ga 35 (4 O) 3.87 -25.4 -27.2 -27.3 -28.6 0.79", "Ga 44 (4 O) 3.92 12.1 -13.4 -13.4 -14.1 0.78", "In 13 (5 O) 3.92 -72 104 101 106 0.27"]}, "run_times": ["r²SCAN ground state, with core levels and field gradients, in VASP, 2 runs (168 atoms): 662 to 863 s each on 16 vCPUs (AMD EPYC, Intel Xeon).", "LAK ground state, with core levels and field gradients, in VASP (168 atoms): 871 s on 16 vCPUs (AMD EPYC).", "HSE06 ground state, with core levels and field gradients, in VASP (168 atoms): 3,382 s on 16 vCPUs (AMD EPYC)."]}